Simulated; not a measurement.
{"formula": "CoAl2Cr3S8", "space_group": "R3m", "property": "band gap", "method": {"name": "HSE06, without phonons or spin–orbit coupling", "program": "dft", "known_error": "In our tests on 44 magnetic insulators of 3d metals, HSE06 missed the measured gap, mostly an edge of absorption, by 0.7 eV on average, and was usually too wide."}, "notes": ["Whether the gap is direct is judged in the zone of the magnetic cell, which is twice as large as the crystal's primitive cell and folds its bands.", "HSE06 can open a false gap in a magnetic chalcogenide, pnictide or intermetallic compound of V, Cr, Fe, Co or Ni that is really a metal, or make a real gap far too wide: in one of our tests three times the measured one.", "The remaining notes are on the crystal's structure and ground state.", "r²SCAN's large moments can open a gap in a chalcogenide or pnictide of Fe, Co or Ni that is really a metal, as FeSe is, though a real gap may also be over twice as wide.", "r²SCAN can choose the wrong magnetic order, or give one to a crystal that really has none."], "values": {"band_gap_eV": 1.39, "gap_type": "indirect", "least_direct_gap_eV": 1.44}, "structure": {"cell": {"a": 7.009, "c": 17.327}, "sites": [["Co", "3a", 0, 0, 0], ["Al", "3a", 0, 0, 0.2532], ["Al", "3a", 0, 0, 0.6356], ["Cr", "9b", 0.1706, 0.8294, 0.4605], ["S", "3a", 0, 0, 0.3851], ["S", "3a", 0, 0, 0.8689], ["S", "9b", 0.1586, 0.8414, 0.7156], ["S", "9b", 0.1777, 0.8223, 0.2107]], "relaxed_in": "r²SCAN", "starting_structure": "a calculated one, made by putting other elements into a structure from the Materials Project or the Crystallography Open Database and relaxing it with the learned potential PET-OMat"}, "ground_state": {"method": "r²SCAN", "program": "dft", "energy_above_hull_meV_per_atom": 0, "band_gap_eV": 0.69, "magnetic_order": "antiferromagnetic"}, "run_times": {"this_property": ["HSE06 single point with band energies (28 atoms, 25 k-points, bands at 4 k-points, spin-polarised): 2.5 min on 16 vCPUs (AMD EPYC)."]}}